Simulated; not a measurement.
{"step": "SiH4* → SiH3* + H*", "covered_by": "Si*, 12 in the cell, or 11.8 a nm²", "face": "Ru(0001)", "about": "Part of a network of reactions for the thermal atomic layer deposition of Ru on itself. The slab was cut from the crystal at rev-vdW-DF2's lattice (a = 2.711, c = 4.276 Å), and is 6.4 Å thick, with its lowest 50% of atoms held. In rev-vdW-DF2's tests of this slab with Cl, CO and an adatom, a finer k-mesh than the energies' moved an energy of adsorption by up to 0.01 eV (0.5%), a wider cell (where the site was the same) by 0.01 eV (0.6%), and more held layers by 0.07 eV (3.3%), where the percentages are of those energies' mean size.", "method": "Plane-wave PAW DFT in our DFT code. rev-vdW-DF2 made the structures and vibrations, from starts that learned potentials proposed, and r²SCAN+rVV10, optB88-vdW and RPBE are single points on those structures. optB88-vdW is close kin to rev-vdW-DF2, so their agreement shows little. RPBE has no dispersion, so it binds large fragments too weakly, to the slab and to each other. A star marks what is adsorbed. Energies are electronic, with no zero-point energy unless they say so. PET-MAD ran with D3 dispersion. The slab is Ru64, with its lowest 32 atoms held, in a cell of 1.02 nm² by 25 Å, with a dipole correction. Its k-mesh is 2×2 shifted for structures and 3×3 shifted for energies, which are extrapolated from a Gaussian smearing of 0.2 eV. Each energy had a search for lower electronic states. rev-vdW-DF2's also tested for a magnet, and the other methods have spin only where it found one. In a bond or a structure the slab's atoms are marked (s) and the layer's (l), and z is from the slab's highest atom under the layer alone. Atoms count as bonded within 1.22 times the sum of their covalent radii plus 0.1 Å, and hollows of different stacking aren't told apart. Wavenumbers are with the slab held still, so by the reduced mass the stretch of a bond to one of its atoms is too low, by up to about half where that atom is much the lighter. The layer is held still too, so the stretch of a heavy atom's bond to one of its light atoms can be several times too low. The layer serves as the surface. Its atoms stay near their places in the lowest arrangement found in which all touch the slab, and none of the slab's moves by over about 1.8 Å. Each energy is taken against that layer alone. Whatever the equation names is added to the whole layer. Whether such a layer would form, or last at a process's temperature, isn't tested here. Each reactant and product is at its lowest found, in a cell of its own with the whole layer. But SiH4* was sought by landing the free molecule, so a lower form may lie behind a barrier. A path may pass through such a form, and the values still count from the given one.", "the_layer_alone_in_rev-vdW-DF2": {"copies_by_their_bonds": {"Si to 3 Ru": 12}, "contacts_of_bonding_length_between_copies": {"Si–Si": 16}}, "search": "The learned potential PET-MAD began 18 scans and 40 guesses with the bonds half made, and refined the lowest. DFT tried 3 of its lowest paths, and a lower one may exist. Moves between sites are taken to be faster than the step.", "known_errors": ["Against 15 barriers of small molecules on Ru, Rh, Ir and NiAl, derived from measurements (three are those of functionals that match molecular beams, one of them RPBE), the mean absolute error was 0.41 eV (46% of the mean size) in rev-vdW-DF2, 0.50 (55%) in r²SCAN+rVV10, 0.35 (39%) in optB88-vdW and 0.16 (18%) in RPBE. On average rev-vdW-DF2 put the 7 from the gas 0.56 eV (77%) too low, the 5 splittings on the surface 0.29 eV (31%) too low and the 3 recombinations 0.28 eV (22%) too high. In rev-vdW-DF2, 29 differences between them of over 0.2 eV (0.87 on average) were 58% off, and 86% had the right sign. So rev-vdW-DF2 missed our pass mark (0.2 eV and 25%, with differences under 50% off and 85% right in sign). RPBE met it. Trends between faces are barely tested. No measured case had a halogen, a precursor or a large ligand, or was on Mo or a silicide.", "That check is of clean faces. Among spectators only two values were checked, water's binding among O on Ru and CO's barrier to burning among O on Rh (with 0.44 of a layer, against the measured 0.5), and the mean absolute error was 0.18 eV (20% of the mean size) in rev-vdW-DF2, 0.33 (37%) in r²SCAN+rVV10, 0.18 (21%) in optB88-vdW and 0.27 (30%) in RPBE. These are too few for a pass.", "A lower arrangement may exist. A fragment that is no step's reactant has seldom had such a start.", "Of 161 random states and tops on covered faces, a search twice as long from another seed found one lower by over 0.1 eV for 29 (18%), by 1.12 eV at most, and only a higher one for 25. It found one for 1 of the 2 that had none.", "In 14 random cases with no spin in the narrower cells, VASP's r²SCAN+rVV10 gave the saddles' heights over their two ends within 0.008 eV of this program's on average (1.0% of their mean size), and 0.04 eV at worst."], "outcome": "The top is a saddle that was converged on DFT's forces, with a negative curvature along its mode. DFT relaxations from its two sides gave the structures before and after it. Those could stop at 0.05 eV/Å, so either may be a shelf and no true minimum.", "top_above_the_reactants_eV": {"covered": {"rev-vdW-DF2": 0.25, "r²SCAN+rVV10": 0.15, "optB88-vdW": 0.31, "RPBE": 0.29, "range": "0.16 eV, 64% of their mean size (0.16 eV without RPBE)"}}, "top_above_the_free_molecule_eV": {"covered": {"rev-vdW-DF2": 0.02, "r²SCAN+rVV10": -0.1, "optB88-vdW": 0.03, "RPBE": 0.42, "range": "0.52 eV, 365% of their mean size (0.13 eV without RPBE)", "signs": "differ, but only by RPBE's"}}, "top_above_the_products_eV": {"covered": {"rev-vdW-DF2": 1.73, "r²SCAN+rVV10": 1.94, "optB88-vdW": 1.7, "RPBE": 1.68, "range": "0.26 eV, 15% of their mean size (0.24 eV without RPBE)"}}, "reaction_energy_eV": {"covered": {"rev-vdW-DF2": -1.48, "r²SCAN+rVV10": -1.79, "optB88-vdW": -1.39, "RPBE": -1.39, "range": "0.40 eV, 26% of their mean size (0.40 eV without RPBE)", "signs": "agree"}}, "rates": {"about": "By transition-state theory, at kT/h over the highest in free energy of the top and the two sides, with no tunnelling, diffusion or count of equivalent paths. Where two fragments meet, a constant is per site, and is to be multiplied by both coverages. The adsorbate's atoms vibrate harmonically on a rigid slab, with imaginary modes and those under 50 cm⁻¹ raised to that, which understates the entropy of what is loosely bound. They leave out the layer's own vibrations and the entropy of its arrangements.", "°C": [200, 300, 400], "forward": {"rev-vdW-DF2_zero_point_change_to_the_top_eV": -0.06, "rev-vdW-DF2_prefactor_over_the_top_at_300_°C_per_s": "2.9e+11", "log10_rate_constant_per_s": {"rev-vdW-DF2": [9.4, 9.7, 10.0], "r²SCAN+rVV10": [10.5, 10.6, 10.8], "optB88-vdW": [8.8, 9.3, 9.6], "RPBE": [9.0, 9.4, 9.7], "range": [1.7, 1.3, 1.2], "range_without_RPBE": [1.7, 1.3, 1.2]}}, "backward": {"rev-vdW-DF2_zero_point_change_to_the_top_eV": -0.06, "rev-vdW-DF2_prefactor_over_the_top_at_300_°C_per_s": "7.1e+12", "log10_rate_constant_per_s": {"rev-vdW-DF2": [-5.0, -1.8, 0.4], "r²SCAN+rVV10": [-7.2, -3.6, -1.2], "optB88-vdW": [-4.6, -1.5, 0.7], "RPBE": [-4.4, -1.4, 0.8], "range": [2.8, 2.2, 2.0], "range_without_RPBE": [2.6, 2.1, 1.9]}}, "from_the_gas": {"about": "Of an ideal gas that is trapped at every collision, and then either leaves or takes this step, on 15 sites a nm².", "collisions_per_site_and_s_at_10_Pa": [14000.0, 13000.0, 12000.0], "log10_chance_per_collision": {"rev-vdW-DF2": [-2.2, -2.1, -2.0], "r²SCAN+rVV10": [-1.1, -1.2, -1.2], "optB88-vdW": [-2.4, -2.3, -2.1], "RPBE": [-6.6, -5.7, -5.1], "range": [5.5, 4.5, 3.9], "range_without_RPBE": [1.3, 1.1, 0.9]}}}, "in_rev-vdW-DF2": {"apart": {"SiH4*": "no bond to the slab", "H*": "H to 1 Si", "SiH3*": "Si to 1 Si"}, "along_the_path": {"before": {"eV_against_the_top_on_the_structures_mesh": -0.24, "parting_Si1–H3_Å": 1.49, "bonded": "no bond to the slab"}, "top": {"eV_against_the_top_on_the_structures_mesh": 0.0, "parting_Si1–H3_Å": 1.62, "bonded": "Si to 1 Si; H to 1 Si"}, "after": {"eV_against_the_top_on_the_structures_mesh": -1.46, "parting_Si1–H3_Å": 3.26, "bonded": "Si to 1 Si; H to 1 Si"}}, "at_the_top": {"bonds_to_the_slab_Å": {"Si1–Si(l)": [2.87], "H3–Si(l)": [1.87]}, "own_bonds_Å": {"Si1–H2": 1.49, "Si1–H3": 1.62, "Si1–H4": 1.5, "Si1–H5": 1.5}, "bader_charge_e": -0.09, "bader_charges_e": {"Si1": 2.41, "H2": -0.65, "H3": -0.58, "H4": -0.63, "H5": -0.64}, "work_function_eV": {"the_layer_alone": 5.14, "with_it": 4.96}, "wavenumbers_cm-1": "215i 50 92 153 297 380 632 772 821 897 942 1300 2087 2109 2170", "structure_Å": "Si1 0.00 0.00 4.19; H2 0.71 -1.23 4.64; H3 0.70 0.92 3.05; H4 0.20 1.04 5.25; H5 -1.48 -0.18 4.04; Si(l) -0.16 -1.04 1.52; Si(l) 1.09 1.80 1.45"}}, "notes": ["SiH4* is taken as it lands from the gas, with no full bond from its Si to the slab. A form with one may be much lower, and may be the one in which it lands on another face.", "In RPBE the reactant lies above the free molecule at this structure, so barriers and rates from that state mean little there."], "doubts": ["Some of these results are doubtful; see the notes after them."], "notes_on_the_results": {"doubts": ["In rev-vdW-DF2 1 of 5 starts of SiH4* didn't stay as they were. The lowest of those moved an atom of the surface by 1.9 Å, 0.10 eV below the given state, which may be short-lived.", "H* moves distant atoms of the slab or the layer by up to 0.95 Å, so its energy may include a change of the face itself.", "SiH3* moves distant atoms of the slab or the layer by up to 0.95 Å, so its energy may include a change of the face itself."]}, "run_times": ["a search for a fragment's layers with the learned potential PET-MAD (86 atoms): 1,168 s on 16 vCPUs (AMD EPYC).", "anneals by molecular dynamics, and relaxations with a learned potential, and not DFT (76 atoms): 113 s on one shared H100.", "relaxations with a learned potential, and not DFT (76 atoms): 2 s on one shared H100.", "rev-vdW-DF2 relaxation of a slab in our DFT code, 5 runs (76 atoms): 38 to 846 s each on 16 vCPUs (AMD EPYC, Intel Xeon).", "rev-vdW-DF2 single point on a slab in our DFT code, with a search for lower electronic states, 4 runs (76 to 81 atoms): 16 to 366 s each on 16 vCPUs (AMD EPYC).", "a search for a fragment's poses with the learned potential PET-MAD (81 atoms): 277 s on 16 vCPUs (AMD EPYC).", "a search for a step's saddles with the learned potential PET-MAD (81 atoms): 1,354 s on 16 vCPUs (AMD EPYC).", "rev-vdW-DF2 search for a saddle and its ends in our DFT code, with the learned potential PET-MAD choosing the steps (81 atoms): 1,152 s on 16 vCPUs (AMD EPYC).", "r²SCAN+rVV10 single point on a slab in our DFT code, with a search for lower electronic states, 2 runs (76 to 81 atoms): 120 to 212 s each on 16 vCPUs (AMD EPYC).", "optB88-vdW single point on a slab in our DFT code, with a search for lower electronic states, 2 runs (76 to 81 atoms): 33 to 60 s each on 16 vCPUs (AMD EPYC).", "RPBE single point on a slab in our DFT code, with a search for lower electronic states, 2 runs (76 to 81 atoms): 46 to 56 s each on 16 vCPUs (AMD EPYC).", "rev-vdW-DF2 force constants of an adsorbate by finite differences in our DFT code (81 atoms): 428 s on 16 vCPUs (AMD EPYC)."]}